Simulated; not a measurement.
{"formula": "K2V8O21", "space_group": "C2/m", "property": "effective masses", "method": {"name": "r²SCAN without spin–orbit coupling or phonons, as the bare bands' conductivity masses, averaged over each edge's carriers at 300 K", "program": "The DFT code and BoltzTraP2 26.3.1"}, "notes": ["A carrier's mass is the harmonic mean over directions.", "The distance to the next band is the least at one k-point, among the states within 0.1 eV of the edge.", "Values are capped at 50 mₑ. A heavier mass is only rough, and the interpolation's noise can make it far too light.", "Coordinates of k are in the reciprocal axes of the conventional cell.", "The remaining notes are on the crystal's structure and ground state.", "The gap in r²SCAN is typically 20 to 30% too narrow, by our tests."], "caution": "Some of these results are doubtful; see the notes after them.", "structure": {"cell": {"a": 15.081, "b": 3.552, "c": 14.81, "beta": 91.24}, "sites": [["K", "4i", 0.4732, 0, 0.6881], ["V", "4i", 0.0896, 0, 0.9243], ["V", "4i", 0.1683, 0, 0.5208], ["V", "4i", 0.189, 0, 0.7289], ["V", "4i", 0.3117, 0, 0.9274], ["O", "2a", 0, 0, 0], ["O", "4i", 0.044, 0, 0.8254], ["O", "4i", 0.0943, 0, 0.442], ["O", "4i", 0.1127, 0, 0.6221], ["O", "4i", 0.1941, 0, 0.0342], ["O", "4i", 0.2132, 0, 0.8587], ["O", "4i", 0.2846, 0, 0.6865], ["O", "4i", 0.2912, 0, 0.4725], ["O", "4i", 0.3387, 0, 0.261], ["O", "4i", 0.3831, 0, 0.0492], ["O", "4i", 0.3876, 0, 0.8557]], "relaxed_in": "r²SCAN", "starting_structure": "a calculated one from the Materials Project"}, "values": {"electron_mass_mₑ": 1.7, "electron_masses_by_direction_mₑ": {"along b": 0.61, "along a": 6.5, "along c": "over 50"}, "electron_density_of_states_mass_mₑ": 2.9, "effective_density_of_conduction_states_at_300_K_per_cm3": 1.2e+20, "conduction_bottom_at": "zone-boundary point k = (1, 0, 0)", "distance_to_the_next_conduction_band_eV": 0.35, "hole_mass_mₑ": 6.9, "hole_masses_by_direction_mₑ": {"along b": 2.7, "along a": 16, "normal to the ab plane": "over 50"}, "hole_density_of_states_mass_mₑ": 7.8, "effective_density_of_valence_states_at_300_K_per_cm3": 5.5e+20, "valence_top_at": "near k = (0.05, 0.45, −0.01)", "distance_to_the_next_valence_band_eV": 0.03}, "ground_state": {"method": "r²SCAN", "program": "dft", "energy_above_hull_meV_per_atom": 6, "magnetic_order": "none"}, "notes_on_the_results": {"notes": ["Electrons, whose edge lies at the zone-boundary point k = (1, 0, 0): 0.61 mₑ along b, 6.49 along a and 19000 along c, with a harmonic mean of 1.67. Their density-of-states mass, with all bands and valleys, is 2.86 mₑ. At the edge's own wavevector, the next band lies 0.44 eV higher. Among the states within 0.1 eV of the edge, that vertical distance falls to about 0.35 eV.", "Holes, whose edge lies at a point near k = (0.05, 0.45, −0.01): 2.72 mₑ along b, 16.5 along a and 170 normal to the ab plane, with a harmonic mean of 6.90. Their density-of-states mass, with all bands and valleys, is 7.85 mₑ. At the edge's own wavevector, the next band lies 0.12 eV lower. Among the states within 0.1 eV of the edge, that vertical distance falls to about 0.03 eV.", "The gap of these bands, 1.37 eV, is well under HSE06's with spin–orbit coupling, 2.38, so their edges may be other states than the real ones, or have other shapes."], "on_the_method": {"known_error": "We have no test on bands as narrow as its holes', whose masses depend strongly on the functional, and whose real carriers often hop as small polarons."}}, "run_times": {"this_property": ["r²SCAN single point with band energies, 5 runs (31 atoms, 40 k-points): from 15 s (bands at 43 k-points) to 45 s (bands at 320 k-points) on 16 vCPUs (AMD EPYC), summing to 2.9 min.", "r²SCAN single point with band energies (31 atoms, 40 k-points, bands at 1 k-point): 21 s on 4 vCPUs (AMD EPYC).", "BoltzTraP2, band interpolation and Boltzmann transport (31 atoms, 8 bands, 483 irreducible k-points): 7 s on 4 vCPUs (AMD EPYC).", "Together these used 49 vCPU-minutes."]}}